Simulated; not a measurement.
{"formula": "Zr3NiPt2Zn3", "space_group": "P-62m", "property": "optical response and colour of a metal", "method": {"name": "r²SCAN", "program": "dft", "known_error": "In our tests on 21 metals, its reflectance near 633 nm missed the measured one by 4 percentage points in the median, but by 19 to 28 in copper, TiN and AuAl₂, and in an earlier test by 38 in VN."}, "notes": ["The spectrum is that of independent particles, without local fields or spin–orbit coupling. The free electrons' damping isn't calculated, but taken as 0.1 eV. The transitions between bands are smeared by 0.1 eV, and their lifetimes, which would smooth peaks and dips, are left out.", "A reflectance is a flat surface's at normal incidence, and the colour is that of its mirror reflection in daylight. They and ε are means over polarisations. The film is free-standing and has that mean ε, and the sunlight is AM1.5G. The sphere is far smaller than the wavelength, and a value for a range is a mean over photon energy.", "The lowest plasmon is taken as the first energy at which ε₁ rises through zero with an ε₂ under 2, or under 5 if that zero is sharp. The strongest peak of energy loss can lie far higher. Over 8 eV ε₁ often grazes zero, so the plasmon can be many eV wide, and another zero could have counted. Its energy hasn't been tested against measurement."], "values": {"unscreened_plasma_energy_of_free_electrons_eV": 3.66, "least_unscreened_plasma_energy_over_polarisations_eV": 2.9, "polarisation_of_plasmon_and_onset": "along c", "lowest_plasmon_eV": 14.52, "interband_onset_eV": null, "reflectance_percent": {"450 nm": 54, "550 nm": 59, "633 nm": 60, "650 nm": 60}, "permittivity_at_633_nm": {"ε1": -1.8, "ε2": 28}, "interband_ε2": {"0.5 eV": 100, "0.75 eV": 49, "1 eV": 27, "1.25 eV": 21, "1.5 eV": 23, "2 eV": 27, "3 eV": 14, "5 eV": 8.8}, "plasmonic_quality_−ε1/ε2_at_633_nm": 0.06, "colour_CIELAB": {"L*": 81, "a*": 0, "b*": 4, "C*": 4}, "sunlight_absorbed_by_an_opaque_piece_percent": 40, "daylight_through_a_10_nm_film_percent": 19, "width_of_hyperbolic_range_eV": 0.0, "absorption_of_a_small_sphere_in_water_um2_per_um3": {"400 to 700 nm": 15, "700 to 1350 nm": 5.1}, "mean_interband_ε2_from_800_to_2500_nm": 39}, "structure": {"cell": {"a": 7.057, "c": 3.502}, "sites": [["Zr", "3f", 0.3969, 0, 0], ["Ni", "1a", 0, 0, 0], ["Pt", "2d", "1/3", "2/3", 0.5], ["Zn", "3g", 0.752, 0, 0.5]], "relaxed_in": "r²SCAN", "starting_structure": "a calculated one from the Open Quantum Materials Database"}, "ground_state": {"method": "r²SCAN", "program": "dft", "energy_above_hull_meV_per_atom": 9, "magnetic_order": "none"}, "notes_on_the_results": {"notes": ["The free electrons' plasma energy is 3.66 eV (2.9 across c and 4.8 along c). The plasmon is given for light polarised along c, where the crystal conducts best. That polarisation's ε₁ first rises through zero at 1.36 eV, but with an ε₂ of 18 that is too damped to count as a plasmon. The lowest zero that is sharp, or has little loss, is the plasmon at 14.52 eV.", "Up to 8 eV, the mean ε₂ of the transitions between bands has a local peak of 30 at 1.8 eV. For light polarised along c, the ε₂ of the transitions between bands is already over 1 at 0.3 eV, the lowest energy that is looked at, so no onset is given. A clear window, in which it stays under 1 just above the plasmon, is looked for only where the plasmon lies under 5 eV.", "The absorption of a small sphere of it in water has no strong, clear peak between 0.5 and 5 eV, but rises to 58 μm² per μm³ by 5 eV. The sphere's plasmon needs ε₁ near −3.5 and a small ε₂.", "From 3.07 eV to 3.44 eV, ε₁ is negative for one polarisation and positive for another, and that is the widest of several such stretches. But to count as hyperbolic it has to be larger in size than ε₂ in both, and no such range is 0.05 eV wide. Within that stretch it comes nearest at 3.28 eV, where ε is −2.3 + 12i across c and 1.8 + 13i along c."]}, "run_times": {"this_property": ["r²SCAN single point with independent-particle optics (9 atoms, 432 k-points, 142 bands, k·p interpolation between the k-points): 95 s on 4 vCPUs (AMD EPYC)."]}}